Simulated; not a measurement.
{"formula": "Sc5IrAu2", "space_group": "Pbam", "property": "optical response and colour of a metal", "method": {"name": "r²SCAN", "program": "dft", "known_error": "In our tests on 21 metals, its reflectance near 633 nm missed the measured one by 4 percentage points in the median, but by 19 to 28 in copper, TiN and AuAl₂, and in an earlier test by 38 in VN."}, "notes": ["The spectrum is that of independent particles, without local fields or spin–orbit coupling. The free electrons' damping isn't calculated, but taken as 0.1 eV. The transitions between bands are smeared by 0.1 eV, and their lifetimes, which would smooth peaks and dips, are left out.", "A reflectance is a flat surface's at normal incidence, and the colour is that of its mirror reflection in daylight. They and ε are means over polarisations. The film is free-standing and has that mean ε, and the sunlight is AM1.5G. The sphere is far smaller than the wavelength, and a value for a range is a mean over photon energy. The dip is the lowest clear local minimum from 390 to 750 nm, and its place is only rough.", "r²SCAN puts the filled d bands of Au too high, so any transitions from them begin too low, in a true metal by some tenths of an eV.", "The lowest plasmon is taken as the first energy at which ε₁ rises through zero with an ε₂ under 2, or under 5 if that zero is sharp. The strongest peak of energy loss can lie far higher. Over 8 eV ε₁ often grazes zero, so the plasmon can be many eV wide, and another zero could have counted. Its energy hasn't been tested against measurement."], "values": {"unscreened_plasma_energy_of_free_electrons_eV": 2.26, "least_unscreened_plasma_energy_over_polarisations_eV": 1.53, "polarisation_of_plasmon_and_onset": "along c", "lowest_plasmon_eV": 12.59, "interband_onset_eV": null, "reflectance_percent": {"450 nm": 39, "550 nm": 48, "633 nm": 50, "650 nm": 50}, "permittivity_at_633_nm": {"ε1": 0.31, "ε2": 17}, "dip_in_reflectance": {"wavelength_nm": 440, "reflectance_percent": 39}, "interband_ε2": {"0.5 eV": 49, "0.75 eV": 38, "1 eV": 29, "1.25 eV": 26, "1.5 eV": 23, "2 eV": 17, "3 eV": 11, "5 eV": 7.5}, "colour_CIELAB": {"L*": 75, "a*": 0, "b*": 9, "C*": 9}, "sunlight_absorbed_by_an_opaque_piece_percent": 48, "daylight_through_a_10_nm_film_percent": 31, "width_of_hyperbolic_range_eV": 0.0, "absorption_of_a_small_sphere_in_water_um2_per_um3": {"400 to 700 nm": 17, "700 to 1350 nm": 5.9}, "mean_interband_ε2_from_800_to_2500_nm": 32}, "structure": {"cell": {"a": 6.357, "b": 11.039, "c": 4.611}, "sites": [["Sc", "2a", 0, 0, 0], ["Sc", "4g", 0.147, 0.2858, 0], ["Sc", "4h", 0.1724, 0.5953, 0.5], ["Ir", "2c", 0, 0.5, 0], ["Au", "4h", 0.0878, 0.8479, 0.5]], "relaxed_in": "r²SCAN", "starting_structure": "a calculated one from the Alexandria database"}, "ground_state": {"method": "r²SCAN", "program": "dft", "energy_above_hull_meV_per_atom": 19, "magnetic_order": "none"}, "notes_on_the_results": {"notes": ["The free electrons' plasma energy is 2.26 eV (1.5 along a, 2.3 along b and 2.8 along c). The plasmon is given for light polarised along c, where the crystal conducts best. That polarisation's ε₁ first rises through zero at 0.87 eV, but with an ε₂ of 23 that is too damped to count as a plasmon. The lowest zero that is sharp, or has little loss, is the plasmon at 12.59 eV.", "For light polarised along c, the ε₂ of the transitions between bands is already over 1 at 0.3 eV, the lowest energy that is looked at, so no onset is given. A clear window, in which it stays under 1 just above the plasmon, is looked for only where the plasmon lies under 5 eV.", "At 633 nm, by axis, ε is 0.24 + 18i along a, −0.32 + 20i along b and 1.0 + 12i along c. Depending on the polarisation, it reflects 52% along a, 54% along b and 44% along c, a contrast of 10 points.", "The absorption of a small sphere of it in water has no strong, clear peak between 0.5 and 5 eV, but rises to 59 μm² per μm³ by 5 eV. The sphere's plasmon needs ε₁ near −3.5 and a small ε₂.", "From 4.70 eV to 5.94 eV, ε₁ is negative for one polarisation and positive for another, and that is the widest of several such stretches. But to count as hyperbolic it has to be larger in size than ε₂ in both, and no such range is 0.05 eV wide. Within that stretch it comes nearest at 5.08 eV, where ε is −0.33 + 7.1i along a, −2.0 + 7.8i along b and 1.7 + 7.2i along c."]}, "run_times": {"this_property": ["r²SCAN single point with independent-particle optics (16 atoms, 180 k-points, 90-point k-mesh for the optics, 265 bands, k·p interpolation between the k-points): 1.9 min on 4 vCPUs (AMD EPYC)."]}}